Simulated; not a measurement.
{"formula": "Sc5Se4S", "space_group": "Immm", "property": "Bader charges", "method": {"name": "r²SCAN, with Bader's analysis of the density", "program": "our DFT code", "known_error": "In our tests on over 100 crystals, our DFT code's and VASP's mean charges of an element differed by 0.01 e in the median, and by about 0.3 e at most, in perchlorates, where our DFT code's match a calculation with all the electrons."}, "notes": ["A Bader charge is not an oxidation state: in a salt it's usually smaller, and in an alloy it also counts how the atoms share the space.", "Our own script averages the atoms' charges, and gives any maximum of the density on a bond between two like atoms of a non-metal or metalloid to those atoms.", "Electrons between the atoms, as in an electride, count as an atom's unless the density has a maximum there.", "The remaining notes are on the crystal's structure and ground state.", "Another structure of this formula, one from Alexandria in space group I4/m, lies 14 meV per atom below the crystal."], "structure": {"cell": {"a": 3.816, "b": 5.415, "c": 19.179}, "sites": [["Sc", "2a", 0, 0, 0], ["Sc", "4i", 0, 0, 0.2015], ["Sc", "4i", 0, 0, 0.4091], ["Se", "4j", 0.5, 0, 0.1005], ["Se", "4j", 0.5, 0, 0.3034], ["S", "2d", 0.5, 0, 0.5]], "relaxed_in": "r²SCAN", "starting_structure": "a calculated one from the Alexandria database"}, "values": {"mean_charges_e": {"Sc": 1.58, "Se": -1.55, "S": -1.7}, "mean_basin_volumes_Å3": {"Sc": 11.4, "Se": 28.8, "S": 25.8}}, "ground_state": {"method": "r²SCAN", "program": "our DFT code", "energy_above_hull_meV_per_atom": 50, "magnetic_order": "none"}, "repeats": [{"of": "Bader's analysis", "report": ["The program critic2 divided VASP's r²SCAN density of our DFT code's structure among the atoms by Bader's method.", "Bader charges, in e, as each element's mean: Sc +1.57, Se −1.54 and S −1.68."]}], "run_times": {"this_property": ["Our DFT code, r²SCAN single point with Bader charges (10 atoms, 480 k-points): 36 s on 4 vCPUs (AMD EPYC)."]}}